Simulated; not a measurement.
{"formula": "Na2SrP4O12", "space_group": "P4/nbm", "property": "spin–orbit splittings at the band edges", "method": {"name": "r²SCAN with spin–orbit coupling", "program": "dft", "known_error": "In our tests on 11 semiconductors with no atom heavier than tellurium, r²SCAN's split-off energies were typically 5% under the measured ones (in Carrier and Wei, arXiv:cond-mat/0403409), while its gaps are usually too narrow, and its spin splittings have had only one test against measurement (Sakano et al., arXiv:1205.3005)."}, "notes": ["The bands, and so the gap, were made self-consistent with spin–orbit coupling, with no atom moved.", "The crystal has an inversion, which with time reversal keeps every level twofold, so no band's spins are split.", "The remaining notes are on the crystal's structure and ground state.", "The gap in r²SCAN is typically 20 to 30% too narrow, by our tests."], "values": {"r²SCAN_gap_without_the_coupling_eV": 6.3, "r²SCAN_gap_with_the_coupling_eV": 6.3, "valence_top_at": "Γ", "conduction_bottom_at": "Γ", "valence_spin_splitting_meV": 0, "valence_spin_splitting_coefficient_α_eV_Å": 0, "conduction_spin_splitting_meV": 0, "conduction_spin_splitting_coefficient_α_eV_Å": 0}, "structure": {"origin_choice": 2, "cell": {"a": 9.846, "c": 4.996}, "sites": [["Na", "4e", 0, 0, 0], ["Sr", "2a", 0.25, 0.25, 0], ["P", "8l", 0.5374, 0.25, 0.5], ["O", "8m", 0.1402, 0.8598, 0.3686], ["O", "16n", 0.0368, 0.1879, 0.272]], "relaxed_in": "r²SCAN", "starting_structure": "a measured one from the Crystallography Open Database"}, "ground_state": {"method": "r²SCAN", "program": "dft", "energy_above_hull_meV_per_atom": 0, "magnetic_order": "none"}, "notes_on_the_results": {"notes": ["Without the coupling, neither edge is a threefold level that lies clear of the other bands, so no split-off energy is given."]}, "run_times": {"this_property": ["r²SCAN+SOC single point with band energies (38 atoms, 24 k-points, with a search for the band edges over many further k-points): 31 s on 16 vCPUs (AMD EPYC)."]}}